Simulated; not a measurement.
{"formula": "PbTiTeO6", "space_group": "P-31c", "property": "effective masses", "method": {"name": "r²SCAN without spin–orbit coupling or phonons, as the bare bands' conductivity masses, averaged over each edge's carriers at 300 K", "program": "The DFT code and BoltzTraP2 26.3.1", "known_error": "In our tests against HSE06 with spin–orbit coupling, r²SCAN's mean masses were 8% off for the electrons of 12 semiconductors and 13% off for the holes of nine, which were mostly too light."}, "notes": ["A carrier's mass is the harmonic mean over directions.", "The distance to the next band is the least at one k-point, among the states within 0.1 eV of the edge.", "Spin–orbit coupling on its heavy atoms can change the masses markedly.", "The remaining notes are on the crystal's structure and ground state.", "The gap in r²SCAN is typically 20 to 30% too narrow, by our tests."], "values": {"electron_mass_mₑ": 0.74, "electron_masses_by_direction_mₑ": {"in the ab plane": 0.6, "along c": 1.5}, "electron_density_of_states_mass_mₑ": 0.75, "effective_density_of_conduction_states_at_300_K_per_cm3": 1.6e+19, "conduction_bottom_at": "Γ", "distance_to_the_next_conduction_band_eV": 0.15, "hole_mass_mₑ": 0.7, "hole_masses_by_direction_mₑ": {"in the ab plane": 0.91, "along c": 0.48}, "hole_density_of_states_mass_mₑ": 0.71, "effective_density_of_valence_states_at_300_K_per_cm3": 1.5e+19, "valence_top_at": "Γ", "distance_to_the_next_valence_band_eV": 1.18}, "structure": {"cell": {"a": 5.22, "c": 10.741}, "sites": [["Pb", "2b", 0, 0, 0], ["Ti", "2c", "1/3", "2/3", 0.25], ["Te", "2d", "2/3", "1/3", 0.25], ["O", "12i", 0.0056, 0.3872, 0.6494]], "relaxed_in": "r²SCAN", "starting_structure": "a calculated one from the Alexandria database"}, "ground_state": {"method": "r²SCAN", "program": "dft", "energy_above_hull_meV_per_atom": 0, "magnetic_order": "none"}, "run_times": {"this_property": ["r²SCAN single point with band energies (18 atoms, 48 k-points, bands at 35 k-points): 14 s on 4 vCPUs (AMD EPYC).", "r²SCAN single point with band energies, 4 runs (18 atoms, 48 k-points): from 7 s (bands at 80 k-points) to 25 s (bands at 320 k-points) on 16 vCPUs (AMD EPYC), summing to 60 s.", "BoltzTraP2, band interpolation and Boltzmann transport (18 atoms, 3 bands, 167 irreducible k-points): 3 s on 4 vCPUs (Intel Xeon).", "Together these used 17 vCPU-minutes."]}}